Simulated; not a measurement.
{"formula": "Sb2Te2Se", "space_group": "R-3m", "property": "dielectric response", "method": {"name": "r²SCAN perturbation theory for the field, and r²SCAN+rVV10 finite displacements for the vibrations, at 0 K", "program": "dft", "known_error": "In our tests against measurements, in r²SCAN, electronic permittivities were typically 5% off (81 crystals)."}, "notes": ["The remaining notes are on the crystal's structure and ground state.", "The ground state's two gaps alone don't show whether spin–orbit coupling has inverted the bands.", "Without spin–orbit coupling, a narrow gap in r²SCAN+rVV10 of a compound of Sb, Te, Hg or Tl can be too wide as well as too narrow.", "With spin–orbit coupling a gap in r²SCAN+rVV10 is usually too narrow, unless the bands are inverted, so it needn't be nearer the real one than the gap without."], "caution": "Some of these results are doubtful; see the notes after them.", "values": {"static_permittivity": null, "electronic_permittivity": null, "ionic_permittivity": null, "refractive_index": null, "principal_refractive_indices": null, "birefringence": null, "reflectance_below_the_gap": null, "electronic_polarisability_Å3_per_formula_unit": null, "static_permittivity_tensor": null, "electronic_permittivity_tensor": null, "born_charges_e": null, "infrared_active_frequencies_cm-1": null, "permittivity_that_each_adds": null, "other_optical_frequencies_cm-1": null, "highest_polar_longitudinal_frequency_cm-1": null}, "structure": {"cell": {"a": 4.199, "c": 30.501}, "sites": [["Sb", "6c", 0, 0, 0.3919], ["Te", "6c", 0, 0, 0.218], ["Se", "3a", 0, 0, 0]], "relaxed_in": "r²SCAN+rVV10", "starting_structure": "a measured one from the Crystallography Open Database"}, "ground_state": {"method": "r²SCAN+rVV10", "program": "dft", "energy_above_hull_meV_per_atom": 0, "magnetic_order": "none"}, "notes_on_the_results": {"notes": ["The numbers that follow are only as calculated, and are too unsure to count as results. In r²SCAN+rVV10 the least direct gap is only 0.19 eV, which is too small for us to rely on the response to a field.", "Electronic permittivity ε∞, with the ions held: 33.54 in the plane of a and b and 18.75 along c, with a mean of 28.61. Well below the gap and above the vibrations, the mean gives a refractive index of 5.349, and the birefringence is 1.462, with the lower index for a field along c.", "Born charges in e, as means over directions: Sb +6.05 (principal values +2.54, +7.81 and +7.81), Te −3.20 (principal values −4.41, −4.41 and −0.78), Se −5.70 (principal values −6.80, −6.80 and −3.52).", "Static permittivity, with the ions free and the cell held: 145 in the plane of a and b and 22.5 along c, with a mean of 104. Of the 75.5 that the ions add to the mean permittivity, 73.9 comes from the vibration at 73 cm⁻¹ (kinetic energy 56% Sb, 22% Se and 22% Te). The polar vibrations' mean frequency, weighted by what each adds and taken over inverse squares, is 74 cm⁻¹.", "Optical vibrations at Γ, without the longitudinal shift, in cm⁻¹: 44 (×2), 70, 73* (×2), 118 (×2), 122* (×2), 135*, 166*, 184. Those marked * are infrared-active. The lowest optical vibration's kinetic energy is 60% Sb and 40% Te, and the highest one's 63% Sb and 37% Te. With the field that a long polar wave brings, the polar vibrations reach 176 cm⁻¹ at most, so the highest frequency is still the 184 of one that isn't polar.", "Spin–orbit coupling more than halves the gap in r²SCAN+rVV10, so these values, which leave it out, may be far off.", "The remaining notes are on the crystal's structure and ground state.", "Learned potentials relaxed some other structures of this formula and put them higher, and DFT didn't calculate them, so one may still be lower."]}, "run_times": {"this_property": ["r²SCAN+rVV10 finite-difference Γ-point phonons with their ground state (5 atoms, 338 k-points): 1.8 min on 16 vCPUs (AMD EPYC).", "r²SCAN DFPT permittivity and Born charges with their ground state (5 atoms, 338 k-points, 10,584-point k-mesh for the field's response in a reduced basis): 43 min on 32 vCPUs (AMD EPYC).", "Together these used 23 vCPU-hours."]}}